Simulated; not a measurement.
{"formula": "CuGa2AsS2", "space_group": "I-4m2", "property": "point defect", "of": {"defect": "Cu on Ga's site"}, "method": {"name": "r²SCAN supercell at one k-point, searched from several starting structures in PBEsol, corrected for its size, and set against HSE06's band edges", "program": "VASP 6.6.1, with our DFT code for the band edges and the permittivity, and pydefect 0.10.1 for the correction"}, "notes": ["Charges from 0 to −4 were calculated, in a supercell of 54 atoms whose images lie 11.5 Å apart. There, at one mean-value k-point, away from Γ, VASP relaxed 13 defect structures with PBEsol, and then, with r²SCAN, the best at each charge that the defect held. A relaxation stops, often at its first step in the second functional, once it is predicted to gain under 4 meV more in the first or 8 meV in the second, and that gain is counted. One that runs out of steps may have up to 50 meV left. The size correction (after Kumagai and Oba) uses a static permittivity of 9.9 to 11.4 by axis, from our DFT code's perturbation theory with r²SCAN. That functional gives this crystal a direct gap of only 0.40 eV, so the permittivity is a rough one, from a coarse k-mesh that avoids the points of high symmetry.", "Where Cu has a partly filled d or f shell, its levels are less sure, since r²SCAN misplaces such a shell.", "Each charge's spin was chosen at a k-point that splits degenerate levels, and in PBEsol unless another came close there, so a higher one may be the true one. Only the nearest neighbours are listed, so longer bonds may be left out.", "The remaining notes are on the crystal's structure and ground state.", "r²SCAN puts Cu's and Ag's filled d levels too high, so such a compound's gap is typically 0.6 to 1.1 eV too narrow, and can close."], "caution": "Some of these results are doubtful; see the notes after them.", "structure": {"cell": {"a": 3.841, "c": 16.24}, "sites": [["Cu", "2a", 0, 0, 0], ["Ga", "4e", 0, 0, 0.3393], ["As", "2c", 0, 0.5, 0.25], ["S", "4f", 0, 0.5, 0.5782]], "relaxed_in": "r²SCAN", "starting_structure": "a calculated one, made by putting other elements into a structure from the Materials Project or the Crystallography Open Database and relaxing it with the learned potential PET-OMat"}, "values": {"host_band_gap_eV": 1.16, "stable_charges": [-1, -2], "further_charges_may_be_stable": true, "transition_levels": [{"charges": "-1/-2", "above_valence_band_eV": null, "below_conduction_band_eV": null}], "formation_energy_with_fermi_level_at_valence_band_top_eV": {"-1": null, "-2": 2.14}, "formation_energy_with_fermi_level_in_mid_gap_eV": 0.97, "growth_for_these_energies": {"favours_the_defect": "most", "chemical_potentials_from_elements_at_0_K_eV": {"Cu": 0.0, "Ga": -0.91}, "in_equilibrium_with": ["the phases into which the crystal would decompose, in its place", "elemental As", "elemental Cu", "solid GaAs from the Materials Project"]}, "opposite_growth": {"chemical_potentials_from_elements_at_0_K_eV": {"Cu": -0.04, "Ga": -0.3}, "in_equilibrium_with": ["the phases into which the crystal would decompose, in its place", "solid CuGaS₂ from the Materials Project", "solid GaS from the Materials Project"], "adds_to_formation_energy_eV": 0.65}}, "ground_state": {"method": "r²SCAN", "program": "our DFT code", "energy_above_hull_meV_per_atom": 39, "magnetic_order": "none"}, "notes_on_the_results": {"notes": ["Aligned by the mean electrostatic potential, HSE06's valence-band top lies 0.57 eV below r²SCAN's, and its conduction-band bottom 0.19 eV above r²SCAN's, whose gap is 0.40 eV with the supercell's settings. Unless it is said below, a deep level stays put while those edges move, so its depth changes by that edge's shift.", "The level (−1/−2) isn't settled: at a charge of −1, no state was found that holds its hole, but with a calculated band mass of 0.64 free-electron masses that would be bound too tightly for a hydrogen-like model. It isn't known whether the defect can turn positive.", "At a charge of −2, it has 2 S at 2.28 Å and 2 As at 2.36 Å, where Ga had 2 S at 2.34 Å and 2 As at 2.41 Å.", "These energies put the crystal 39 meV per atom above its competing phases of other formulas, so it is taken as level with them, which narrows the chemical potentials' range or fixes them.", "These further numbers aren't settled. With a calculated band mass of 0.64 free-electron masses, a hydrogen-like model would bind the hole at a charge of −1 by roughly 0.29 eV, though it doesn't hold for so tight an orbit.", "Whether a charge more positive than −1 is stable isn't known, since that turns on an energy that this method can't give.", "These numbers aren't settled, and are only for information. With the Fermi level at the valence-band top, the formation energy came out at 1.81 eV or less at a charge of 0 and 1.89 eV or less at −1. A bound isn't a run's energy, but that of the next charge with a weakly bound carrier added.", "With the Fermi level less than 0.09 eV below the conduction-band bottom its energy is below zero, so it would form until it had pushed the Fermi level back."], "on_the_method": {"known_error": "This sort of defect wasn't checked systematically, but donors' levels deeper than 0.1 eV were 0.4 eV from measured ones on average, and anion vacancies' 0.6 eV; formation energies were 0.5 eV off for Schottky and Frenkel pairs, nearly all in halides, and a like calculation of neutral oxygen vacancies was 0.8 eV off."}}, "run_times": {"this_property": ["Our DFT code, r²SCAN single point (6 atoms, 72 k-points): 6 s on 4 vCPUs (AMD EPYC).", "Our DFT code, HSE06 single point (6 atoms, 147 k-points): 26 s on 16 vCPUs (AMD EPYC).", "Our DFT code, r²SCAN single point with band energies (6 atoms, 144 k-points, bands at 4 k-points): 7 s on 4 vCPUs (AMD EPYC).", "Our DFT code, r²SCAN DFPT permittivity and Born charges with their ground state (6 atoms, 64 k-points): 2.8 min on 4 vCPUs (AMD EPYC).", "Our DFT code, r²SCAN DFPT Γ-point phonons with their ground state (6 atoms, 64 k-points): 12 min on 4 vCPUs (AMD EPYC).", "pydefect, finite-size charge corrections, 12 runs: 2 to 3 s each on 4 vCPUs (AMD EPYC), summing to 25 s.", "Its runs, timed or not, include those on the perfect crystal, and any on an element, but not those behind its hull of competing phases."]}}